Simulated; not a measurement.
{"formula": "Zr2TiPt4Sb4", "space_group": "I-42m", "property": "electric field gradients and quadrupole couplings", "method": {"name": "r²SCAN", "program": "dft", "known_error": "In our tests on 74 crystals, 83 quadrupole couplings of various elements lay typically 10% from the measured ones, and within 25% four times in five, though small ones can be far off."}, "notes": ["The gradients are for atoms at rest. Vzz is the tensor's principal value of largest size. A coupling is the size of eQVzz/h, for the isotope's tabulated quadrupole moment Q (Stone, IAEA, INDC(NDS)-0833, 2021). A site's number counts its element's sites in the structure's order.", "Spin–orbit coupling is left out, which can move the gradients at and beside Pt and Sb. In our tests it moved some heavy elements' by next to nothing, and Bi's in Bi₂Se₃ by over half."], "caution": "Some of these results are doubtful; see the notes after them.", "values": {"sites": {"Zr": {"Vzz_1e21_V_per_m2": -0.79, "asymmetry": 0.0, "isotope": "91Zr", "quadrupole_coupling_size_MHz": 3.37, "highest_NQR_line_MHz": 1.01}, "Ti": {"Vzz_1e21_V_per_m2": -1.08, "asymmetry": 0.0, "isotope": "49Ti", "quadrupole_coupling_size_MHz": 6.44, "highest_NQR_line_MHz": 1.38}, "Pt": {"Vzz_1e21_V_per_m2": null}, "Sb1": {"Vzz_1e21_V_per_m2": -6.5, "asymmetry": 0.28, "Vzz_axis": "along c", "isotope": "121Sb", "quadrupole_coupling_size_MHz": 85.3, "highest_NQR_line_MHz": 25.2}, "Sb2": {"Vzz_1e21_V_per_m2": -9.65, "asymmetry": 0.81, "Vzz_axis": "at right angles to c", "isotope": "121Sb", "quadrupole_coupling_size_MHz": 127, "highest_NQR_line_MHz": 34.6}}}, "structure": {"cell": {"a": 6.315, "c": 12.45}, "sites": [["Zr", "4d", 0, 0.5, 0.25], ["Ti", "2a", 0, 0, 0], ["Pt", "8i", 0.2294, 0.2294, 0.127], ["Sb", "4c", 0, 0.5, 0], ["Sb", "4e", 0, 0, 0.2682]], "relaxed_in": "r²SCAN", "starting_structure": "a calculated one from the Open Quantum Materials Database"}, "ground_state": {"method": "r²SCAN", "program": "dft", "energy_above_hull_meV_per_atom": 4, "magnetic_order": "none"}, "notes_on_the_results": {"notes": ["In 10²¹ V/m², Vzz comes out as +6.75 (asymmetry 0.15) at Pt. That isn't given as a value, since it's what is left of large parts that cancel, on which our codes have disagreed.", "By Löwdin's projections, Sb1's p orbital along the axis of Vzz holds 1.25 electrons, and the two across it 1.23 each on average; Sb2's p orbital along the axis of Vzz holds 1.27 electrons, and the two across it 1.18 each on average. These counts move charge from anions to cations, so they compare only between sites with like neighbours, and to about 0.03 electron. In our tests an imbalance of under 0.2 electron followed the gradient poorly.", "Where the asymmetry is near 1, Vzz's sign and axis say little.", "The remaining notes are on the crystal's structure and ground state.", "Without spin–orbit coupling, a narrow gap in r²SCAN of a compound of Sb, Te, Hg or Tl can be too wide as well as too narrow."]}, "run_times": {"this_property": ["r²SCAN single point with electric field gradients (11 atoms, 147 k-points): 15 s on 4 vCPUs (AMD EPYC).", "r²SCAN single point (11 atoms, 147 k-points): 28 s on 4 vCPUs (AMD EPYC).", "Together these used 2.9 vCPU-minutes."]}}